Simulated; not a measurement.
{"formula": "Y2PdPt3Al2", "space_group": "P3m1", "property": "electron–phonon coupling and superconductivity", "method": {"name": "Harmonic phonons and their coupling to the electrons by linear response in r²SCAN, without spin–orbit coupling, and then the isotropic Eliashberg equations, with an assumed μ* of 0.13, the conventional value (arXiv:cond-mat/9604124), which we take at the phonons' root mean square energy", "program": "dft", "known_error": "In our tests on 39 superconductors it gave 0.3 to 5.5 times the measured transition temperature, and typically 1.3 times, on 20 its λ was typically 1.5 times the value inferred from experiment, and a few metals that hardly superconduct, or don't, got transitions of up to 12 K."}, "notes": ["The mesh of phonons stands for a supercell 12 Å wide. The electrons' smearing of 0.4 eV, with which the phonons were calculated, can hide a weak charge-density wave. For the sums over the Fermi surface, the phonons and their coupling were interpolated onto a much denser mesh.", "Spin–orbit coupling is left out, which may matter with Pt.", "A transition temperature of zero means that none was found down to 0.1 K."], "caution": "Some of these results are doubtful; see the notes after them.", "structure": {"cell": {"a": 4.319, "c": 9.242}, "sites": [["Y", "1a", 0, 0, 0], ["Y", "1b", "1/3", "2/3", 0.4973], ["Pd", "1a", 0, 0, 0.6671], ["Pt", "1a", 0, 0, 0.3325], ["Pt", "1b", "1/3", "2/3", 0.1688], ["Pt", "1b", "1/3", "2/3", 0.8254], ["Al", "1c", "2/3", "1/3", 0.2501], ["Al", "1c", "2/3", "1/3", 0.7565]], "relaxed_in": "r²SCAN", "starting_structure": "a calculated one from the Open Quantum Materials Database"}, "values": {"electron_phonon_coupling_lambda": 0.35, "lambda_by_the_element_that_moves": {"Y": 0.08, "Pd": 0.04, "Pt": 0.16, "Al": 0.07}, "three_lowest_branches_share_of_lambda_percent": 26, "most_strongly_coupled_share_of_the_zone_that_gives_half_of_lambda_percent": 44, "superconducting_temperature_K": 0.0, "superconducting_temperature_at_other_mu_star_K": {"0.10": 0.24, "0.16": 0}, "superconducting_temperature_anisotropic_K": 0.0, "sommerfeld_coefficient_with_phonon_enhancement_mJ_per_K2_per_mol_of_formula_units": 12, "states_of_both_spins_at_fermi_level_per_eV_per_atom": 0.49, "plasma_energy_eV": 4.6, "root_mean_square_fermi_speed_1e6_m_per_s": 0.56, "coupling_weighted_logarithmic_mean_phonon_energy_meV": 13, "coupling_weighted_root_mean_square_phonon_energy_meV": 18, "lambda_times_mean_square_phonon_energy_meV2": 110, "phonon_energy_below_which_half_of_lambda_lies_meV": 14, "highest_phonon_energy_meV": 38}, "ground_state": {"method": "r²SCAN", "program": "dft", "energy_above_hull_meV_per_atom": 15, "magnetic_order": "none"}, "notes_on_the_results": {"notes": ["With an eighth of the points on the mesh for the Fermi surface, λ comes out within 1%. The full mesh's density of states is within 3% of the converged one. The phonons' own mesh wasn't refined. The phonons were calculated directly at none of the wavevectors that would double the primitive cell, so an instability there could be missed."]}, "run_times": {"this_property": ["r²SCAN single point, 2 runs (8 atoms): 9 s (81 k-points) and 42 s (882 k-points) on 4 vCPUs (Intel Xeon).", "r²SCAN relaxation (8 atoms, 300 k-points, 3 steps): 11 s on 16 vCPUs (Intel Xeon).", "r²SCAN DFPT electron–phonon coupling with its ground state, Boltzmann resistivity and Eliashberg equations (8 atoms, 243 k-points, 9-point q-mesh, 4,608-point fine k- and q-mesh): 33 min on 60 vCPUs (Intel Xeon).", "Together these used 33 vCPU-hours."]}}